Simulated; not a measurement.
{"material": "amorphous Nb₀.₈Sr₀.₂O₁.₆N₀.₄ on GaN", "family": "amorphous insulators on GaN and silicon carbide", "design": {"channel": "GaN", "host": "Nb", "guest": "Sr", "share": 0.2, "nitrogen": 0.2}, "what": "one periodic stack of amorphous Nb₀.₈Sr₀.₂O₁.₆N₀.₄ and GaN(0001), with two interfaces", "formula": "Ga120Nb28Sr7H18N136O62", "method": "Quenched from the melt with the learned potential PET-MAD, and partly relaxed in r²SCAN with the channel's inner planes held. The barriers use this stack's line-up, HSE06 edges for the channel, and dielectric-dependent PBE0 edges for the vibrating glass. The channel is two mirrored halves, whose backs are capped with hydrogen and face each other across a gap.", "check_against_measurements": {"summary": "Barriers for holes were compared with 18 photoemission values from three groups, mostly of simple oxides on GaN. A change of insulator within one group's values was 0.63 eV off, against 1.03 eV for predicting no change, but among the metal oxides alone it was hardly better than predicting no change. Barriers for electrons failed the same check (1.6 eV off, no better than no change), and oxynitrides, the interface's own dipole and the other properties are unchecked.", "properties": {"barrier for holes": {"bar": "missed, with an error in a change of 0.63 eV, where 0.5 was allowed and predicting no change gives 1.03", "least_change_taken_as_resolved": "0.65 eV"}}, "failed": {"barrier for electrons": "an error in a change of 1.63 eV, against a bar of 0.50 and 1.60 for predicting no change"}}, "known_limit": "Against 12 measured cases on GaN and SiC, ten of this method's conduction edges were within about 0.8 eV, as often high as low. MgO's was about 3 eV too low, and that of an oxide of Al and Ti 1.5 eV too high. So a change in the barrier for electrons between insulators was no better than predicting none.", "caveats": ["By our own rule, a cell is partly crystallised if its cations' strongest Bragg peak is over half a perfect crystal's. Glassy ones have 0.15 to 0.4 of it, and some lie between.", "The hybrid's gaps of these glasses can miss those of real films by about 2 eV either way. Silica's is 9.9 eV against a measured 8.9 (Afanas'ev and Stesmans, 2000), and MgO's barriers on GaN are 2.3 eV for holes and 0.1 for electrons, against a measured 1.2 and 2.8 (Supardan and colleagues, 2019)."], "quench_ps": 13.8, "partly_crystallised": false, "strongest_bragg_peak_of_the_cations": 0.355, "barriers_ev": {"electrons": 0.734, "holes": 0.185}, "r2scan_gap_at_one_k_point_ev": 1.568, "largest_force_left_ev_angstrom": 0.451, "structure_from_learned_potential": {"lattice_angstrom": [[9.567, 5.524, 0.0], [-9.567, 5.524, 0.0], [0.0, 0.0, 49.508]], "sites_fractional": [["Ga", 0.0014, 0.5023, 0.5675], ["Ga", 0.1654, 0.8357, 0.5664], ["Ga", 0.9957, 0.0023, 0.5662], ["Ga", 0.167, 0.3377, 0.5679], ["Ga", 0.33, 0.6725, 0.5635], ["Ga", 0.3351, 0.172, 0.5664], ["Ga", 0.4987, 0.4997, 0.5667], ["Ga", 0.6608, 0.8315, 0.5655], ["Ga", 0.4988, 0.0019, 0.5659], ["Ga", 0.6584, 0.3283, 0.5674], ["Ga", 0.8326, 0.6657, 0.5657], ["Ga", 0.8309, 0.1728, 0.5697], ["N", 0.1613, 0.6699, 0.5526], ["N", 0.3321, 0.0032, 0.5541], ["N", 0.1656, 0.1704, 0.5545], ["N", 0.3336, 0.5039, 0.5542], ["N", 0.4983, 0.8367, 0.5523], ["N", 0.4971, 0.3351, 0.5529], ["N", 0.6662, 0.6661, 0.5533], ["N", 0.8289, 0.003, 0.5553], ["N", 0.6654, 0.1668, 0.5532], ["N", 0.8304, 0.4963, 0.5552], ["N", 0.9973, 0.8349, 0.5539], ["N", 0.9998, 0.3346, 0.5547], ["Ga", 0.1651, 0.6669, 0.5136], ["Ga", 0.3336, 0.0006, 0.5143], ["Ga", 0.1669, 0.1677, 0.5146], ["Ga", 0.3335, 0.4998, 0.5143], ["Ga", 0.5002, 0.8344, 0.5134], ["Ga", 0.5, 0.3335, 0.514], ["Ga", 0.6664, 0.6661, 0.514], ["Ga", 0.8326, 0.0013, 0.5149], ["Ga", 0.6671, 0.1668, 0.5144], ["Ga", 0.8328, 0.4987, 0.5148], ["Ga", 0.9997, 0.8335, 0.5142], ["Ga", 0.9996, 0.333, 0.515], ["N", 0.0, 0.5, 0.5013], ["N", 0.1667, 0.8333, 0.5013], ["N", 0.0, 0.0, 0.5013], ["N", 0.1667, 0.3333, 0.5013], ["N", 0.3333, 0.6667, 0.5013], ["N", 0.3333, 0.1667, 0.5013], ["N", 0.5, 0.5, 0.5013], ["N", 0.6667, 0.8333, 0.5013], ["N", 0.5, 0.0, 0.5013], ["N", 0.6667, 0.3333, 0.5013], ["N", 0.8333, 0.6667, 0.5013], ["N", 0.8333, 0.1667, 0.5013], ["Ga", 0.0, 0.5, 0.4618], ["Ga", 0.1667, 0.8333, 0.4618], ["Ga", 0.0, 0.0, 0.4618], ["Ga", 0.1667, 0.3333, 0.4618], ["Ga", 0.3333, 0.6667, 0.4618], ["Ga", 0.3333, 0.1667, 0.4618], ["Ga", 0.5, 0.5, 0.4618], ["Ga", 0.6667, 0.8333, 0.4618], ["Ga", 0.5, 0.0, 0.4618], ["Ga", 0.6667, 0.3333, 0.4618], ["Ga", 0.8333, 0.6667, 0.4618], ["Ga", 0.8333, 0.1667, 0.4618], ["N", 0.1667, 0.6667, 0.4489], ["N", 0.3333, 1.0, 0.4489], ["N", 0.1667, 0.1667, 0.4489], ["N", 0.3333, 0.5, 0.4489], ["N", 0.5, 0.8333, 0.4489], ["N", 0.5, 0.3333, 0.4489], ["N", 0.6667, 0.6667, 0.4489], ["N", 0.8333, 1.0, 0.4489], ["N", 0.6667, 0.1667, 0.4489], ["N", 0.8333, 0.5, 0.4489], ["N", 0.0, 0.8333, 0.4489], ["N", 1.0, 0.3333, 0.4489], ["Ga", 0.1667, 0.6667, 0.4093], ["Ga", 0.3333, 1.0, 0.4093], ["Ga", 0.1667, 0.1667, 0.4093], ["Ga", 0.3333, 0.5, 0.4093], ["Ga", 0.5, 0.8333, 0.4093], ["Ga", 0.5, 0.3333, 0.4093], ["Ga", 0.6667, 0.6667, 0.4093], ["Ga", 0.8333, 1.0, 0.4093], ["Ga", 0.6667, 0.1667, 0.4093], ["Ga", 0.8333, 0.5, 0.4093], ["Ga", 0.0, 0.8333, 0.4093], ["Ga", 1.0, 0.3333, 0.4093], ["N", 0.0, 0.5, 0.3964], ["N", 0.1667, 0.8333, 0.3964], ["N", 0.0, 0.0, 0.3964], ["N", 0.1667, 0.3333, 0.3964], ["N", 0.3333, 0.6667, 0.3964], ["N", 0.3333, 0.1667, 0.3964], ["N", 0.5, 0.5, 0.3964], ["N", 0.6667, 0.8333, 0.3964], ["N", 0.5, 0.0, 0.3964], ["N", 0.6667, 0.3333, 0.3964], ["N", 0.8333, 0.6667, 0.3964], ["N", 0.8333, 0.1667, 0.3964], ["Ga", 0.0, 0.5, 0.3569], ["Ga", 0.1667, 0.8333, 0.3569], ["Ga", 0.0, 0.0, 0.3569], ["Ga", 0.1667, 0.3333, 0.3569], ["Ga", 0.3333, 0.6667, 0.3569], ["Ga", 0.3333, 0.1667, 0.3569], ["Ga", 0.5, 0.5, 0.3569], ["Ga", 0.6667, 0.8333, 0.3569], ["Ga", 0.5, 0.0, 0.3569], ["Ga", 0.6667, 0.3333, 0.3569], ["Ga", 0.8333, 0.6667, 0.3569], ["Ga", 0.8333, 0.1667, 0.3569], ["N", 0.1667, 0.6667, 0.344], ["N", 0.3333, 1.0, 0.344], ["N", 0.1667, 0.1667, 0.344], ["N", 0.3333, 0.5, 0.344], ["N", 0.5, 0.8333, 0.344], ["N", 0.5, 0.3333, 0.344], ["N", 0.6667, 0.6667, 0.344], ["N", 0.8333, 1.0, 0.344], ["N", 0.6667, 0.1667, 0.344], ["N", 0.8333, 0.5, 0.344], ["N", 0.0, 0.8333, 0.344], ["N", 1.0, 0.3333, 0.344], ["H", 0.3333, 1.0, 0.3234], ["H", 0.1667, 0.1667, 0.3234], ["H", 0.3333, 0.5, 0.3234], ["H", 0.5, 0.8333, 0.3234], ["H", 0.6667, 0.6667, 0.3234], ["H", 0.6667, 0.1667, 0.3234], ["H", 0.8333, 0.5, 0.3234], ["H", 0.0, 0.8333, 0.3234], ["H", 1.0, 0.3333, 0.3234], ["Ga", 0.9992, 0.4984, 0.0024], ["Ga", 0.1634, 0.8331, 0.9989], ["Ga", 0.9992, 0.9996, 0.0001], ["Ga", 0.1672, 0.3326, 0.001], ["Ga", 0.3349, 0.6719, 0.0002], ["Ga", 0.3346, 0.1665, 0.0021], ["Ga", 0.4968, 0.4988, 0.0], ["Ga", 0.6639, 0.833, 0.9979], ["Ga", 0.4996, 0.9999, 0.001], ["Ga", 0.6648, 0.3308, 0.0011], ["Ga", 0.8275, 0.6615, 0.9987], ["Ga", 0.8336, 0.1654, 0.0011], ["N", 0.1655, 0.6676, 0.0127], ["N", 0.3314, 0.9977, 0.0129], ["N", 0.166, 0.1654, 0.0139], ["N", 0.3321, 0.5024, 0.0126], ["N", 0.5016, 0.8347, 0.0133], ["N", 0.5005, 0.335, 0.0132], ["N", 0.6653, 0.6666, 0.0121], ["N", 0.8313, 0.9972, 0.0122], ["N", 0.6669, 0.1658, 0.0138], ["N", 0.8317, 0.4997, 0.0131], ["N", 0.9935, 0.8293, 0.0119], ["N", 0.0001, 0.3316, 0.0133], ["Ga", 0.1673, 0.6676, 0.0524], ["Ga", 0.333, 0.9992, 0.0525], ["Ga", 0.1663, 0.1663, 0.0529], ["Ga", 0.3335, 0.5007, 0.0524], ["Ga", 0.5009, 0.8335, 0.0525], ["Ga", 0.5004, 0.3341, 0.0528], ["Ga", 0.667, 0.6672, 0.0518], ["Ga", 0.8327, 0.9988, 0.0521], ["Ga", 0.6667, 0.1664, 0.0529], ["Ga", 0.8329, 0.5005, 0.0526], ["Ga", 0.9989, 0.8325, 0.0519], ["Ga", 0.0001, 0.3327, 0.0529], ["N", 0.0, 0.5, 0.0654], ["N", 0.1667, 0.8333, 0.0654], ["N", 0.0, 0.0, 0.0654], ["N", 0.1667, 0.3333, 0.0654], ["N", 0.3333, 0.6667, 0.0654], ["N", 0.3333, 0.1667, 0.0654], ["N", 0.5, 0.5, 0.0654], ["N", 0.6667, 0.8333, 0.0654], ["N", 0.5, 0.0, 0.0654], ["N", 0.6667, 0.3333, 0.0654], ["N", 0.8333, 0.6667, 0.0654], ["N", 0.8333, 0.1667, 0.0654], ["Ga", 0.0, 0.5, 0.1049], ["Ga", 0.1667, 0.8333, 0.1049], ["Ga", 0.0, 0.0, 0.1049], ["Ga", 0.1667, 0.3333, 0.1049], ["Ga", 0.3333, 0.6667, 0.1049], ["Ga", 0.3333, 0.1667, 0.1049], ["Ga", 0.5, 0.5, 0.1049], ["Ga", 0.6667, 0.8333, 0.1049], ["Ga", 0.5, 0.0, 0.1049], ["Ga", 0.6667, 0.3333, 0.1049], ["Ga", 0.8333, 0.6667, 0.1049], ["Ga", 0.8333, 0.1667, 0.1049], ["N", 0.1667, 0.6667, 0.1178], ["N", 0.3333, 1.0, 0.1178], ["N", 0.1667, 0.1667, 0.1178], ["N", 0.3333, 0.5, 0.1178], ["N", 0.5, 0.8333, 0.1178], ["N", 0.5, 0.3333, 0.1178], ["N", 0.6667, 0.6667, 0.1178], ["N", 0.8333, 1.0, 0.1178], ["N", 0.6667, 0.1667, 0.1178], ["N", 0.8333, 0.5, 0.1178], ["N", 0.0, 0.8333, 0.1178], ["N", 1.0, 0.3333, 0.1178], ["Ga", 0.1667, 0.6667, 0.1574], ["Ga", 0.3333, 1.0, 0.1574], ["Ga", 0.1667, 0.1667, 0.1574], ["Ga", 0.3333, 0.5, 0.1574], ["Ga", 0.5, 0.8333, 0.1574], ["Ga", 0.5, 0.3333, 0.1574], ["Ga", 0.6667, 0.6667, 0.1574], ["Ga", 0.8333, 1.0, 0.1574], ["Ga", 0.6667, 0.1667, 0.1574], ["Ga", 0.8333, 0.5, 0.1574], ["Ga", 0.0, 0.8333, 0.1574], ["Ga", 1.0, 0.3333, 0.1574], ["N", 0.0, 0.5, 0.1703], ["N", 0.1667, 0.8333, 0.1703], ["N", 0.0, 0.0, 0.1703], ["N", 0.1667, 0.3333, 0.1703], ["N", 0.3333, 0.6667, 0.1703], ["N", 0.3333, 0.1667, 0.1703], ["N", 0.5, 0.5, 0.1703], ["N", 0.6667, 0.8333, 0.1703], ["N", 0.5, 0.0, 0.1703], ["N", 0.6667, 0.3333, 0.1703], ["N", 0.8333, 0.6667, 0.1703], ["N", 0.8333, 0.1667, 0.1703], ["Ga", 0.0, 0.5, 0.2098], ["Ga", 0.1667, 0.8333, 0.2098], ["Ga", 0.0, 0.0, 0.2098], ["Ga", 0.1667, 0.3333, 0.2098], ["Ga", 0.3333, 0.6667, 0.2098], ["Ga", 0.3333, 0.1667, 0.2098], ["Ga", 0.5, 0.5, 0.2098], ["Ga", 0.6667, 0.8333, 0.2098], ["Ga", 0.5, 0.0, 0.2098], ["Ga", 0.6667, 0.3333, 0.2098], ["Ga", 0.8333, 0.6667, 0.2098], ["Ga", 0.8333, 0.1667, 0.2098], ["N", 0.1667, 0.6667, 0.2228], ["N", 0.3333, 1.0, 0.2228], ["N", 0.1667, 0.1667, 0.2228], ["N", 0.3333, 0.5, 0.2228], ["N", 0.5, 0.8333, 0.2228], ["N", 0.5, 0.3333, 0.2228], ["N", 0.6667, 0.6667, 0.2228], ["N", 0.8333, 1.0, 0.2228], ["N", 0.6667, 0.1667, 0.2228], ["N", 0.8333, 0.5, 0.2228], ["N", 0.0, 0.8333, 0.2228], ["N", 1.0, 0.3333, 0.2228], ["H", 0.3333, 1.0, 0.2434], ["H", 0.1667, 0.1667, 0.2434], ["H", 0.3333, 0.5, 0.2434], ["H", 0.5, 0.8333, 0.2434], ["H", 0.6667, 0.6667, 0.2434], ["H", 0.6667, 0.1667, 0.2434], ["H", 0.8333, 0.5, 0.2434], ["H", 0.0, 0.8333, 0.2434], ["H", 1.0, 0.3333, 0.2434], ["O", 0.345, 0.7067, 0.9633], ["Nb", 0.7482, 0.6276, 0.709], ["Nb", 0.0536, 0.9368, 0.8265], ["O", 0.1741, 0.3251, 0.9635], ["Sr", 0.3155, 0.4531, 0.6875], ["O", 0.8231, 0.6605, 0.6043], ["Nb", 0.1947, 0.1518, 0.8825], ["N", 0.3878, 0.6367, 0.6441], ["O", 0.1852, 0.3758, 0.6053], ["O", 0.6242, 0.5189, 0.6492], ["N", 0.7007, 0.8322, 0.8706], ["O", 0.9605, 0.4218, 0.7709], ["O", 0.7856, 0.3328, 0.9202], ["Nb", 0.162, 0.0173, 0.6204], ["Sr", 0.1857, 0.4994, 0.9308], ["O", 0.1618, 0.4406, 0.7271], ["N", 0.8108, 0.1999, 0.6071], ["N", 0.4324, 0.6837, 0.7204], ["Nb", 0.6123, 0.6565, 0.9406], ["N", 0.4274, 0.1308, 0.7042], ["O", 0.0298, 0.9893, 0.8654], ["Sr", 0.8752, 0.4984, 0.6403], ["N", 0.692, 0.7029, 0.7469], ["Nb", 0.6879, 0.1638, 0.9431], ["N", 0.3679, 0.2573, 0.6604], ["N", 0.6064, 0.2809, 0.6039], ["O", 0.3745, 0.6243, 0.8602], ["O", 0.6141, 0.9617, 0.6476], ["O", 0.0931, 0.464, 0.8858], ["Nb", 0.184, 0.1706, 0.9467], ["O", 0.345, 0.1651, 0.8681], ["O", 0.6325, 0.351, 0.8299], ["Nb", 0.5481, 0.6591, 0.8759], ["O", 0.2015, 0.2729, 0.9124], ["N", 0.1042, 0.4646, 0.8244], ["O", 0.8664, 0.6957, 0.8562], ["O", 0.0916, 0.4777, 0.6555], ["O", 0.5141, 0.4835, 0.6042], ["O", 0.0017, 0.6281, 0.9204], ["Nb", 0.1249, 0.8338, 0.742], ["O", 0.206, 0.2967, 0.8577], ["N", 0.5722, 0.457, 0.7171], ["Nb", 0.4798, 0.7995, 0.6233], ["O", 0.586, 0.9153, 0.758], ["O", 0.1612, 0.1036, 0.8086], ["O", 0.813, 0.5356, 0.6864], ["O", 0.3106, 0.8276, 0.9184], ["O", 0.2021, 0.046, 0.9163], ["O", 0.4971, 0.9843, 0.604], ["Nb", 0.8583, 0.4986, 0.9421], ["O", 0.1535, 0.8581, 0.828], ["Sr", 0.1922, 0.1615, 0.7591], ["Sr", 0.394, 0.2947, 0.826], ["Nb", 0.5892, 0.2982, 0.6938], ["N", 0.631, 0.2723, 0.6551], ["Sr", 0.527, 0.0993, 0.7498], ["O", 0.7034, 0.2778, 0.7175], ["O", 0.4958, 0.5068, 0.9623], ["O", 0.0238, 0.0341, 0.9629], ["O", 0.9946, 0.9117, 0.7546], ["O", 0.7904, 0.6131, 0.9596], ["O", 0.5764, 0.5452, 0.8504], ["O", 0.3349, 0.1854, 0.9647], ["Nb", 0.2785, 0.601, 0.745], ["O", 0.2407, 0.6474, 0.7802], ["O", 0.6717, 0.9722, 0.7046], ["N", 0.605, 0.7719, 0.6021], ["Nb", 0.5053, 0.332, 0.6322], ["Nb", 0.6765, 0.6631, 0.6225], ["Sr", 0.9479, 0.4605, 0.7218], ["Nb", 0.853, 0.7373, 0.7712], ["Nb", 0.1871, 0.4643, 0.8565], ["O", 0.0387, 0.53, 0.6043], ["O", 0.9612, 0.8393, 0.9135], ["Nb", 0.5402, 0.4811, 0.7588], ["O", 0.2757, 0.9767, 0.7575], ["N", 0.6443, 0.8146, 0.9593], ["Nb", 0.7495, 0.9441, 0.672], ["O", 0.8244, 0.1617, 0.9628], ["O", 0.3098, 0.7028, 0.6002], ["O", 0.7373, 0.7856, 0.6964], ["O", 0.1354, 0.9172, 0.7082], ["O", 0.7667, 0.8124, 0.646], ["N", 0.1439, 0.8409, 0.9613], ["O", 0.6912, 0.64, 0.9036], ["Nb", 0.2555, 0.1024, 0.689], ["O", 0.9837, 0.4828, 0.9645], ["O", 0.8916, 0.6535, 0.7337], ["Nb", 0.6133, 0.8224, 0.7311], ["Nb", 0.6485, 0.1516, 0.6241], ["O", 0.9071, 0.5529, 0.8189], ["Nb", 0.7342, 0.5343, 0.8266], ["Nb", 0.1376, 0.8385, 0.9261], ["O", 0.4604, 0.2932, 0.7684], ["Nb", 0.8516, 0.7997, 0.8827], ["O", 0.6776, 0.3182, 0.9641], ["O", 0.2124, 0.2113, 0.7096], ["O", 0.6162, 0.0118, 0.9186], ["O", 0.8837, 0.8308, 0.8058], ["O", 0.1736, 0.6947, 0.7312], ["O", 0.3836, 0.4975, 0.7636], ["Nb", 0.1918, 0.5241, 0.6242], ["O", 0.3243, 0.1777, 0.6053], ["O", 0.5197, 0.0119, 0.9635], ["N", 0.684, 0.5566, 0.7894], ["O", 0.0186, 0.7105, 0.776], ["Nb", 0.0521, 0.5499, 0.7963], ["N", 0.4787, 0.68, 0.9166], ["O", 0.1407, 0.9815, 0.6565], ["Nb", 0.4686, 0.8327, 0.9357], ["O", 0.0109, 0.0127, 0.6039], ["O", 0.1661, 0.8708, 0.6037], ["O", 0.9114, 0.0912, 0.6704]]}, "structure_after_r2scan": {"lattice_angstrom": [[9.567, 5.524, 0.0], [-9.567, 5.524, 0.0], [0.0, 0.0, 49.508]], "sites_fractional": [["Ga", 0.0045, 0.5025, 0.5672], ["Ga", 0.1686, 0.8378, 0.5679], ["Ga", 1.0, 0.0029, 0.5687], ["Ga", 0.1674, 0.3357, 0.5682], ["Ga", 0.3314, 0.6726, 0.5639], ["Ga", 0.3318, 0.1694, 0.5634], ["Ga", 0.4975, 0.4985, 0.5648], ["Ga", 0.6632, 0.8303, 0.5659], ["Ga", 0.5002, 0.0011, 0.5671], ["Ga", 0.6588, 0.3262, 0.5678], ["Ga", 0.8302, 0.6635, 0.567], ["Ga", 0.8335, 0.1725, 0.5703], ["N", 0.1642, 0.6723, 0.5529], ["N", 0.3345, 0.0016, 0.5536], ["N", 0.1621, 0.1689, 0.5535], ["N", 0.332, 0.5032, 0.5538], ["N", 0.5005, 0.8364, 0.5528], ["N", 0.4997, 0.3345, 0.5521], ["N", 0.6669, 0.6652, 0.5529], ["N", 0.8322, 0.0021, 0.5561], ["N", 0.6665, 0.1656, 0.5539], ["N", 0.8315, 0.4961, 0.5556], ["N", 0.9977, 0.8333, 0.5554], ["N", 0.0011, 0.3342, 0.5547], ["Ga", 0.1656, 0.6676, 0.5139], ["Ga", 0.3339, 0.9995, 0.5142], ["Ga", 0.1651, 0.1673, 0.5143], ["Ga", 0.3326, 0.4997, 0.5142], ["Ga", 0.5005, 0.8345, 0.5138], ["Ga", 0.5009, 0.3336, 0.5135], ["Ga", 0.6672, 0.6666, 0.5139], ["Ga", 0.8337, 0.0014, 0.5155], ["Ga", 0.6671, 0.1664, 0.5148], ["Ga", 0.8329, 0.499, 0.5152], ["Ga", 0.9999, 0.8336, 0.5152], ["Ga", 0.9998, 0.3328, 0.5151], ["N", 0.0, 0.5, 0.5013], ["N", 0.1667, 0.8333, 0.5013], ["N", 0.0, 0.0, 0.5013], ["N", 0.1667, 0.3333, 0.5013], ["N", 0.3333, 0.6667, 0.5013], ["N", 0.3333, 0.1667, 0.5013], ["N", 0.5, 0.5, 0.5013], ["N", 0.6667, 0.8333, 0.5013], ["N", 0.5, 0.0, 0.5013], ["N", 0.6667, 0.3333, 0.5013], ["N", 0.8333, 0.6667, 0.5013], ["N", 0.8333, 0.1667, 0.5013], ["Ga", 0.0, 0.5, 0.4618], ["Ga", 0.1667, 0.8333, 0.4618], ["Ga", 0.0, 0.0, 0.4618], ["Ga", 0.1667, 0.3333, 0.4618], ["Ga", 0.3333, 0.6667, 0.4618], ["Ga", 0.3333, 0.1667, 0.4618], ["Ga", 0.5, 0.5, 0.4618], ["Ga", 0.6667, 0.8333, 0.4618], ["Ga", 0.5, 0.0, 0.4618], ["Ga", 0.6667, 0.3333, 0.4618], ["Ga", 0.8333, 0.6667, 0.4618], ["Ga", 0.8333, 0.1667, 0.4618], ["N", 0.1667, 0.6667, 0.4489], ["N", 0.3333, 1.0, 0.4489], ["N", 0.1667, 0.1667, 0.4489], ["N", 0.3333, 0.5, 0.4489], ["N", 0.5, 0.8333, 0.4489], ["N", 0.5, 0.3333, 0.4489], ["N", 0.6667, 0.6667, 0.4489], ["N", 0.8333, 1.0, 0.4489], ["N", 0.6667, 0.1667, 0.4489], ["N", 0.8333, 0.5, 0.4489], ["N", 0.0, 0.8333, 0.4489], ["N", 1.0, 0.3333, 0.4489], ["Ga", 0.1667, 0.6667, 0.4093], ["Ga", 0.3333, 1.0, 0.4093], ["Ga", 0.1667, 0.1667, 0.4093], ["Ga", 0.3333, 0.5, 0.4093], ["Ga", 0.5, 0.8333, 0.4093], ["Ga", 0.5, 0.3333, 0.4093], ["Ga", 0.6667, 0.6667, 0.4093], ["Ga", 0.8333, 1.0, 0.4093], ["Ga", 0.6667, 0.1667, 0.4093], ["Ga", 0.8333, 0.5, 0.4093], ["Ga", 0.0, 0.8333, 0.4093], ["Ga", 1.0, 0.3333, 0.4093], ["N", 0.0, 0.5, 0.3964], ["N", 0.1667, 0.8333, 0.3964], ["N", 0.0, 0.0, 0.3964], ["N", 0.1667, 0.3333, 0.3964], ["N", 0.3333, 0.6667, 0.3964], ["N", 0.3333, 0.1667, 0.3964], ["N", 0.5, 0.5, 0.3964], ["N", 0.6667, 0.8333, 0.3964], ["N", 0.5, 0.0, 0.3964], ["N", 0.6667, 0.3333, 0.3964], ["N", 0.8333, 0.6667, 0.3964], ["N", 0.8333, 0.1667, 0.3964], ["Ga", 0.0, 0.5, 0.3569], ["Ga", 0.1667, 0.8333, 0.3569], ["Ga", 0.0, 0.0, 0.3569], ["Ga", 0.1667, 0.3333, 0.3569], ["Ga", 0.3333, 0.6667, 0.3569], ["Ga", 0.3333, 0.1667, 0.3569], ["Ga", 0.5, 0.5, 0.3569], ["Ga", 0.6667, 0.8333, 0.3569], ["Ga", 0.5, 0.0, 0.3569], ["Ga", 0.6667, 0.3333, 0.3569], ["Ga", 0.8333, 0.6667, 0.3569], ["Ga", 0.8333, 0.1667, 0.3569], ["N", 0.1667, 0.6667, 0.344], ["N", 0.3333, 1.0, 0.344], ["N", 0.1667, 0.1667, 0.344], ["N", 0.3333, 0.5, 0.344], ["N", 0.5, 0.8333, 0.344], ["N", 0.5, 0.3333, 0.344], ["N", 0.6667, 0.6667, 0.344], ["N", 0.8333, 1.0, 0.344], ["N", 0.6667, 0.1667, 0.344], ["N", 0.8333, 0.5, 0.344], ["N", 0.0, 0.8333, 0.344], ["N", 1.0, 0.3333, 0.344], ["H", 0.3333, 1.0, 0.3234], ["H", 0.1667, 0.1667, 0.3234], ["H", 0.3333, 0.5, 0.3234], ["H", 0.5, 0.8333, 0.3234], ["H", 0.6667, 0.6667, 0.3234], ["H", 0.6667, 0.1667, 0.3234], ["H", 0.8333, 0.5, 0.3234], ["H", 0.0, 0.8333, 0.3234], ["H", 1.0, 0.3333, 0.3234], ["Ga", 0.0002, 0.498, 0.002], ["Ga", 0.1651, 0.8324, 0.9989], ["Ga", 0.0005, 0.9995, 0.9998], ["Ga", 0.1684, 0.3325, 0.0003], ["Ga", 0.3365, 0.6714, 0.9995], ["Ga", 0.3356, 0.1668, 0.0019], ["Ga", 0.4988, 0.4987, 0.9996], ["Ga", 0.665, 0.832, 0.9977], ["Ga", 0.501, 0.0002, 0.0005], ["Ga", 0.6661, 0.3305, 0.0007], ["Ga", 0.8292, 0.6612, 0.9984], ["Ga", 0.834, 0.1651, 0.0008], ["N", 0.1672, 0.6667, 0.0127], ["N", 0.3329, 0.9979, 0.0129], ["N", 0.167, 0.1656, 0.0138], ["N", 0.3338, 0.5019, 0.0124], ["N", 0.5028, 0.8348, 0.0131], ["N", 0.5023, 0.3351, 0.0132], ["N", 0.6668, 0.6662, 0.0121], ["N", 0.8324, 0.9972, 0.0121], ["N", 0.6682, 0.1659, 0.0138], ["N", 0.8331, 0.4995, 0.0131], ["N", 0.9952, 0.8295, 0.0119], ["N", 0.001, 0.3311, 0.0131], ["Ga", 0.1675, 0.6674, 0.0522], ["Ga", 0.3332, 0.9993, 0.0524], ["Ga", 0.1663, 0.1664, 0.0527], ["Ga", 0.3336, 0.5006, 0.052], ["Ga", 0.5009, 0.8336, 0.0522], ["Ga", 0.5006, 0.3342, 0.0526], ["Ga", 0.6671, 0.6671, 0.0517], ["Ga", 0.8327, 0.9988, 0.0519], ["Ga", 0.6668, 0.1664, 0.0527], ["Ga", 0.833, 0.5005, 0.0525], ["Ga", 0.9989, 0.8325, 0.0517], ["Ga", 0.0002, 0.3327, 0.0526], ["N", 0.0, 0.5, 0.0654], ["N", 0.1667, 0.8333, 0.0654], ["N", 0.0, 0.0, 0.0654], ["N", 0.1667, 0.3333, 0.0654], ["N", 0.3333, 0.6667, 0.0654], ["N", 0.3333, 0.1667, 0.0654], ["N", 0.5, 0.5, 0.0654], ["N", 0.6667, 0.8333, 0.0654], ["N", 0.5, 0.0, 0.0654], ["N", 0.6667, 0.3333, 0.0654], ["N", 0.8333, 0.6667, 0.0654], ["N", 0.8333, 0.1667, 0.0654], ["Ga", 0.0, 0.5, 0.1049], ["Ga", 0.1667, 0.8333, 0.1049], ["Ga", 0.0, 0.0, 0.1049], ["Ga", 0.1667, 0.3333, 0.1049], ["Ga", 0.3333, 0.6667, 0.1049], ["Ga", 0.3333, 0.1667, 0.1049], ["Ga", 0.5, 0.5, 0.1049], ["Ga", 0.6667, 0.8333, 0.1049], ["Ga", 0.5, 0.0, 0.1049], ["Ga", 0.6667, 0.3333, 0.1049], ["Ga", 0.8333, 0.6667, 0.1049], ["Ga", 0.8333, 0.1667, 0.1049], ["N", 0.1667, 0.6667, 0.1178], ["N", 0.3333, 1.0, 0.1178], ["N", 0.1667, 0.1667, 0.1178], ["N", 0.3333, 0.5, 0.1178], ["N", 0.5, 0.8333, 0.1178], ["N", 0.5, 0.3333, 0.1178], ["N", 0.6667, 0.6667, 0.1178], ["N", 0.8333, 1.0, 0.1178], ["N", 0.6667, 0.1667, 0.1178], ["N", 0.8333, 0.5, 0.1178], ["N", 0.0, 0.8333, 0.1178], ["N", 1.0, 0.3333, 0.1178], ["Ga", 0.1667, 0.6667, 0.1574], ["Ga", 0.3333, 1.0, 0.1574], ["Ga", 0.1667, 0.1667, 0.1574], ["Ga", 0.3333, 0.5, 0.1574], ["Ga", 0.5, 0.8333, 0.1574], ["Ga", 0.5, 0.3333, 0.1574], ["Ga", 0.6667, 0.6667, 0.1574], ["Ga", 0.8333, 1.0, 0.1574], ["Ga", 0.6667, 0.1667, 0.1574], ["Ga", 0.8333, 0.5, 0.1574], ["Ga", 0.0, 0.8333, 0.1574], ["Ga", 1.0, 0.3333, 0.1574], ["N", 0.0, 0.5, 0.1703], ["N", 0.1667, 0.8333, 0.1703], ["N", 0.0, 0.0, 0.1703], ["N", 0.1667, 0.3333, 0.1703], ["N", 0.3333, 0.6667, 0.1703], ["N", 0.3333, 0.1667, 0.1703], ["N", 0.5, 0.5, 0.1703], ["N", 0.6667, 0.8333, 0.1703], ["N", 0.5, 0.0, 0.1703], ["N", 0.6667, 0.3333, 0.1703], ["N", 0.8333, 0.6667, 0.1703], ["N", 0.8333, 0.1667, 0.1703], ["Ga", 0.0, 0.5, 0.2098], ["Ga", 0.1667, 0.8333, 0.2098], ["Ga", 0.0, 0.0, 0.2098], ["Ga", 0.1667, 0.3333, 0.2098], ["Ga", 0.3333, 0.6667, 0.2098], ["Ga", 0.3333, 0.1667, 0.2098], ["Ga", 0.5, 0.5, 0.2098], ["Ga", 0.6667, 0.8333, 0.2098], ["Ga", 0.5, 0.0, 0.2098], ["Ga", 0.6667, 0.3333, 0.2098], ["Ga", 0.8333, 0.6667, 0.2098], ["Ga", 0.8333, 0.1667, 0.2098], ["N", 0.1667, 0.6667, 0.2228], ["N", 0.3333, 1.0, 0.2228], ["N", 0.1667, 0.1667, 0.2228], ["N", 0.3333, 0.5, 0.2228], ["N", 0.5, 0.8333, 0.2228], ["N", 0.5, 0.3333, 0.2228], ["N", 0.6667, 0.6667, 0.2228], ["N", 0.8333, 1.0, 0.2228], ["N", 0.6667, 0.1667, 0.2228], ["N", 0.8333, 0.5, 0.2228], ["N", 0.0, 0.8333, 0.2228], ["N", 1.0, 0.3333, 0.2228], ["H", 0.3333, 1.0, 0.2434], ["H", 0.1667, 0.1667, 0.2434], ["H", 0.3333, 0.5, 0.2434], ["H", 0.5, 0.8333, 0.2434], ["H", 0.6667, 0.6667, 0.2434], ["H", 0.6667, 0.1667, 0.2434], ["H", 0.8333, 0.5, 0.2434], ["H", 0.0, 0.8333, 0.2434], ["H", 1.0, 0.3333, 0.2434], ["O", 0.3512, 0.7003, 0.9628], ["Nb", 0.7955, 0.6398, 0.7096], ["Nb", 0.1034, 0.9381, 0.8255], ["O", 0.1758, 0.3236, 0.963], ["Sr", 0.3911, 0.4717, 0.6886], ["O", 0.7985, 0.6408, 0.6053], ["Nb", 0.2143, 0.1429, 0.883], ["N", 0.4042, 0.6315, 0.6435], ["O", 0.1857, 0.3726, 0.6057], ["O", 0.577, 0.4723, 0.649], ["N", 0.7269, 0.8235, 0.8687], ["O", 0.0141, 0.4227, 0.7671], ["O", 0.788, 0.3305, 0.9201], ["Nb", 0.1769, 0.0182, 0.6246], ["Sr", 0.1841, 0.4996, 0.9295], ["O", 0.2174, 0.4453, 0.7238], ["N", 0.8227, 0.2021, 0.6078], ["N", 0.4861, 0.6924, 0.7237], ["Nb", 0.6225, 0.6552, 0.9402], ["N", 0.4702, 0.1522, 0.7014], ["O", 0.0613, 0.9767, 0.8642], ["Sr", 0.878, 0.4919, 0.6374], ["N", 0.7439, 0.709, 0.7478], ["Nb", 0.688, 0.1606, 0.9426], ["N", 0.3558, 0.164, 0.6492], ["N", 0.6159, 0.2843, 0.6053], ["O", 0.3939, 0.6117, 0.8603], ["O", 0.6332, 0.9577, 0.6473], ["O", 0.1059, 0.4524, 0.8839], ["Nb", 0.1864, 0.1683, 0.9466], ["O", 0.3718, 0.1616, 0.8711], ["O", 0.6714, 0.3484, 0.8308], ["Nb", 0.5723, 0.6508, 0.8745], ["O", 0.2033, 0.2617, 0.9121], ["N", 0.1317, 0.4491, 0.8228], ["O", 0.8895, 0.6749, 0.858], ["O", 0.0993, 0.4916, 0.6551], ["O", 0.4953, 0.4745, 0.602], ["O", 0.0067, 0.6232, 0.9203], ["Nb", 0.1768, 0.8293, 0.743], ["O", 0.2295, 0.2863, 0.8579], ["N", 0.615, 0.4724, 0.7163], ["Nb", 0.4901, 0.7985, 0.6238], ["O", 0.6598, 0.9347, 0.7596], ["O", 0.2174, 0.1027, 0.8074], ["O", 0.8359, 0.54, 0.6838], ["O", 0.3139, 0.815, 0.9185], ["O", 0.2144, 0.0415, 0.9177], ["O", 0.5085, 0.9847, 0.6049], ["Nb", 0.8599, 0.4962, 0.9417], ["O", 0.1968, 0.8529, 0.8283], ["Sr", 0.25, 0.1606, 0.7568], ["Sr", 0.4338, 0.2935, 0.8289], ["Nb", 0.6458, 0.3119, 0.6935], ["N", 0.6904, 0.2632, 0.6583], ["Sr", 0.5821, 0.1039, 0.7479], ["O", 0.7542, 0.2899, 0.7182], ["O", 0.5044, 0.5064, 0.9621], ["O", 0.0256, 0.0306, 0.9628], ["O", 0.0467, 0.9082, 0.7557], ["O", 0.7963, 0.6152, 0.9599], ["O", 0.5997, 0.5357, 0.8502], ["O", 0.3383, 0.1861, 0.9649], ["Nb", 0.3244, 0.5938, 0.7459], ["O", 0.285, 0.6443, 0.7805], ["O", 0.7007, 0.9765, 0.7049], ["N", 0.6145, 0.77, 0.6024], ["Nb", 0.4806, 0.3063, 0.6241], ["Nb", 0.6497, 0.6373, 0.6245], ["Sr", 0.0046, 0.4657, 0.7162], ["Nb", 0.901, 0.734, 0.7715], ["Nb", 0.2086, 0.453, 0.856], ["O", 0.0489, 0.5308, 0.6034], ["O", 0.9715, 0.8389, 0.914], ["Nb", 0.5841, 0.4842, 0.7586], ["O", 0.3302, 0.9738, 0.7575], ["N", 0.6499, 0.8129, 0.9591], ["Nb", 0.7708, 0.9403, 0.6726], ["O", 0.825, 0.161, 0.9627], ["O", 0.318, 0.7019, 0.601], ["O", 0.7967, 0.8117, 0.6995], ["O", 0.1857, 0.9145, 0.7091], ["O", 0.7358, 0.7702, 0.6507], ["N", 0.1513, 0.8346, 0.9616], ["O", 0.7052, 0.6338, 0.9035], ["Nb", 0.2842, 0.085, 0.687], ["O", 0.9845, 0.481, 0.9644], ["O", 0.9356, 0.649, 0.7329], ["Nb", 0.67, 0.8329, 0.7327], ["Nb", 0.6669, 0.1438, 0.6275], ["O", 0.9451, 0.5466, 0.8169], ["Nb", 0.7768, 0.5301, 0.8265], ["Nb", 0.1479, 0.835, 0.9264], ["O", 0.5148, 0.297, 0.765], ["Nb", 0.8743, 0.7919, 0.8815], ["O", 0.6818, 0.3189, 0.9639], ["O", 0.2515, 0.2114, 0.7036], ["O", 0.62, 0.0072, 0.9186], ["O", 0.9316, 0.8247, 0.8064], ["O", 0.222, 0.6914, 0.731], ["O", 0.4165, 0.4832, 0.7644], ["Nb", 0.1984, 0.5244, 0.6242], ["O", 0.3183, 0.1856, 0.6], ["O", 0.5241, 0.0135, 0.9634], ["N", 0.7255, 0.5562, 0.7893], ["O", 0.0666, 0.7055, 0.7755], ["Nb", 0.0922, 0.5418, 0.7943], ["N", 0.4928, 0.6788, 0.9158], ["O", 0.123, 0.9465, 0.6587], ["Nb", 0.4789, 0.8263, 0.935], ["O", 0.0282, 0.0169, 0.6058], ["O", 0.1879, 0.8813, 0.6047], ["O", 0.9317, 0.0818, 0.666]]}, "definitions": "The barrier for holes is the channel's valence edge less the insulator's, and that for electrons is the insulator's conduction edge less the channel's. By our own rule, the glass's valence edge passes over one filled level for every 20 anions, which in oxides usually puts it 0.2 to 0.7 eV under the highest, and with nitrogen can put it further. Its conduction edge passes over up to as many empty levels that are spread over fewer than ten atoms.", "run_times": ["r²SCAN and HSE06 on the channel's crystal (4 atoms): 11 s on 16 vCPUs (Intel Xeon).", "melt, quench and vibrations of the glass with PET-MAD, 6 runs (105 atoms): 2,121 to 2,283 s each on 4 vCPUs (AMD EPYC).", "r²SCAN relaxation of the glass in the DFT code, 6 runs (105 atoms): 254 to 890 s each on 16 vCPUs (AMD EPYC).", "levels of the glass in the DFT code, once with HSE06 and twice with dielectric-dependent PBE0, 6 runs (105 atoms): 265 to 1,353 s each on 16 vCPUs (AMD EPYC, Intel Xeon).", "melt and quench of the insulator on the channel with PET-MAD, 10 runs (281 atoms): 829 to 3,522 s each on 16 vCPUs (AMD EPYC, Intel Xeon).", "r²SCAN relaxation of the stack in the DFT code, 10 runs (371 atoms): 486 to 1,485 s each on 16 vCPUs (AMD EPYC, Intel Xeon)."]}